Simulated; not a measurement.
{"property": "core-level binding energies and their shifts (XPS)", "surface": "dried amorphous SiO₂, with strained, exposed Si and 1.4 free OH per nm²", "species": "ZrCp(NMe2)3 ((cyclopentadienyl)tris(dimethylamido)zirconium), after a reaction on the surface. It is split into C9H17N2Zr (bonded to the surface's O) and C2H6N (bonded to the surface's Si). Within the adsorbate 1 Zr–N bond opened. Within the slab 1 Si–O bond opened.", "structure_from": "r²SCAN+rVV10 in our DFT code relaxed it, after a search with a learned potential. That search was for the whole adsorbate and met this product on the way, so other products may lie lower, and the barrier to it wasn't calculated.", "series": ["Core levels of the products of the adsorption of compounds of Zr on dried amorphous SiO₂, with strained, exposed Si and 1.4 free OH per nm², changing the ligands", "Core levels of the products of the adsorption of ZrCp(NMe2)3 on amorphous SiO₂, changing how the surface is ended"], "slab": "The slab was cut from a glass that the learned potential PET-MAD-S 1.6 quenched from the melt, and that r²SCAN+rVV10 relaxed to zero stress. Its lower part is held, and the cut bonds there are capped with H or OH. That potential chose which silanols to condense, and annealed the top, and r²SCAN+rVV10 then chose among several forms. Here its cell has 58 O, 29 Si, 31 H, Zr, 11 C and 3 N in all, on 1.45 nm², which makes 0.69 of the added species per nm². This is one patch of 1.5 nm² of one glass, whose sites differ from each other and from other patches'. It has strained small rings, and hollows about 5 Å deep. Its two silanols are a vicinal pair, with no hydrogen bond. One top Si is strongly flattened, and may be unusually reactive. The clean face is metastable, as a rearranged form of a slab of 95 atoms lies about 2.4 eV lower in r²SCAN+rVV10.", "definition": "A binding energy is the energy that takes one electron out of that atom's core shell, with the other electrons relaxed and the nuclei held, as in the main line of an X-ray photoelectron spectrum (XPS). It counts from the clean face's vacuum level, with the substrate's own lines held where they are on the clean face, as spectra are aligned in practice. A measured spectrum counts from the sample's Fermi level, and so lies several eV lower, so it's the distances between the lines here, the substrate's included, that compare with one. A shift is this line less the other, so that a positive one is a higher binding energy. Its initial-state part is the change in the depth of the shell's Kohn–Sham level without a hole, and its final-state part is the rest, which is negative where the hole is better screened. Satellites, multiplets and vibrations are left out.", "method": "Plane-wave PAW DFT in VASP 6.6.1, in r²SCAN, HSE06 and PBEsol, all on that one structure, with a cutoff of 450 eV, real-space projectors, Gaussian smearing of 0.05 eV, the Γ point, and the Coulomb kernel cut off across the vacuum. The PAW files are O, Si_GW, H, Zr_sv, C and N_GW. Each energy is the difference of two self-consistent total energies, with and without the hole (ΔSCF). The hole is spherical and has no spin, and the rest of the core is frozen. The runs have no spin. The electron leaves the slab. Our own classical correction turns the thin slab, with a hole in every cell, into a thick solid with one hole. It treats the hole as a charge in a layered dielectric (after Komsa and Pasquarello, Phys. Rev. Lett. 110, 095505, 2013), whose permittivity is the slab's own answer to a field in r²SCAN. With a hole the bands' fillings are held, with few or no empty bands, so VASP's warnings of too few bands and of their order are expected. The energy is minimised until a step gains under 3 meV, or for at most 16 steps (twice, if those still gain over 30), in PBEsol from the ground state's orbitals, and then in each other functional from the last one's. That aims at the state which grows out of the ground state, though where the hole pulls an empty level down, electrons can drift into it. Charges are Bader's, from critic2, and count the hole's own. They're only a rough guide to a shift, since a hole makes its atom's basin swell, and the border between two atoms of one element moves easily. So a species' gain of Bader electrons overstates what the hole draws from the slab, most of all where its atom is bonded to the surface. A bond here is a distance within about 0.4 Å of the sum of two covalent radii.", "scale": "The calculation gives only differences, so each functional is made to match one measured line of each element, which no shift depends on: Zr 3d5/2 at 178.8 eV from the Fermi level in zirconium (as given by the X-Ray Data Booklet), with HSE06 made to match r²SCAN on ZrCl4 gas instead; N 1s at 405.52 eV in NH3 gas (as given by Jana and Herbert, 2023); C 1s at 290.84 eV in CH4 gas (as given by Wang and Chong, 2025); Si 2p3/2 at 107.1 eV in SiH4 gas (our estimate from the 107.3 eV that Ozaki et al., 2016 give for Si 2p, which we take for the doublet's centre); O 1s at 539.9 eV in H2O gas (as given by Ozaki et al., 2016). ", "known_errors": "Our lab check was on OH, water and small molecules on oxides, half of them on TiO₂. r²SCAN missed 14 measured shifts between two lines of one element in one sample by 0.30 eV on average, or 11% of their mean size (HSE06 by 0.31 eV and PBEsol by 0.29 eV), and by 1.1 at most, and had the right sign in 14 of the 14 of 0.2 eV or more. It missed 4 distances between lines of unlike elements by 0.34 eV on average, or 0.16% (HSE06 by 0.26 eV and PBEsol by 0.53 eV), and by 0.5 at most. That met our own marks. It had no case like this one, with such a species on this sort of substrate, so these values' errors may be larger. A transition metal's own line in a compound is less sure: r²SCAN missed 6 measured shifts of Ti, Cr, Fe and Co between gases by 0.45 eV on average, or 18% (HSE06 by 0.30 eV). The scale of Zr is set in a metallic crystal, and carries over to other materials less well. On such scales r²SCAN's binding energies of gases were off from measurements by -0.1 to +0.1 eV for Sn, -1.2 to -0.3 eV for Ti, -1.1 to -0.3 eV for Cr, +0.3 to +0.4 eV for Fe and +0.2 to +0.9 eV for Co (at most 0.3%), and no other element was tested. A distance between such a line and another element's has that error too, and shifts between like compounds should be surer. On the molecules by which we chose the PAW files, r²SCAN's shifts differed on average from those of all-electron PySCF, whose whole core relaxes, by 0.05 eV for Zr (2%; 4 molecules; 0.05 eV in the final-state part alone), 0.04 eV for N (1%; 8 molecules; 0.02 eV in the final-state part alone), 0.05 eV for C (1%; 10 molecules; 0.03 eV in the final-state part alone), 0.18 eV for Si (7%; 6 molecules; 0.11 eV in the final-state part alone) and 0.03 eV for O (2%; 8 molecules; 0.05 eV in the final-state part alone). In tests on a few insulators and semiconductors, a line moved by 0.03 eV on average and 0.16 at most with the holes twice as far apart, at the same coverage (21 holes, in PBEsol); by 0.03 eV on average and 0.10 at most with a thicker slab (9 holes, in PBEsol); by 0.01 eV on average and 0.08 at most with a finer k-mesh (15 holes, in PBEsol); by 0.03 eV on average and 0.13 at most with a cutoff of 600 eV and exact projectors (9 holes, in r²SCAN). Between our thin slabs of one compound, the distance of the substrate's own lines from each other varies by up to about 0.4 eV (0.7 in SrTiO₃). No shift of a surface species from a free molecule was checked against measurements, and such a one also has the error of the face's vacuum level. The lines are for this coverage, and include the field of the species in the other cells. In three PBEsol tests outside metals, a quarter of the coverage moved a line by 0.14 to 0.37 eV, or 14 to 27% of the species' change to the vacuum level. A line also depends on its structure: bonds 0.02 Å shorter moved one molecule's Hf 4f by 0.22 eV.", "substrate": {"about": "Its own lines are of a hole on one atom near the clean slab's middle, which is only 5 Å under its outermost atoms, moved by their initial-state shifts to the mean of that element's atoms there.", "binding_energy_eV": {"Si 2p3/2": {"r²SCAN": 108.81, "HSE06": 108.85, "PBEsol": 108.57}, "O 1s": {"r²SCAN": 538.17, "HSE06": 538.16, "PBEsol": 538.18}}, "standard_deviation_of_those_atoms'_levels_in_r²SCAN_eV": {"Si": 0.18, "O": 0.16}, "electronic_permittivity_in_the_slab's_middle_in_r²SCAN": 2.3, "change_of_the_vacuum_level_from_the_clean_face's_in_r²SCAN_eV": -0.69}, "lines": [{"line": "Zr 3d5/2", "atom": "Zr1", "which_is": "Zr in C9H17N2Zr, bonded to 2 N and 5 C, and to O of the surface", "atoms_like_it_with_itself": 1, "bond_lengths_ang": {"N": [2.05, 2.05], "C": [2.5, 2.51, 2.55, 2.56, 2.58], "surface O": [2.04]}, "height_over_the_clean_face's_outermost_heavy_atom_ang": 1.3, "binding_energy_eV": {"r²SCAN": 186.05, "HSE06": 185.98, "PBEsol": 185.76}, "shifts": [{"from": "free ZrCp(NMe2)3's Zr bonded to 3 N and 5 C", "eV": {"r²SCAN": 0.59, "HSE06": 0.59, "PBEsol": 0.57}, "initial-state_part_in_r²SCAN_eV": 1.02, "final-state_part_in_r²SCAN_eV": -0.43}], "in_r²SCAN": {"bader_charge_without_and_with_the_hole_e": [2.33, 2.24], "species'_gain_of_bader_electrons_with_the_hole": 0.18, "correction_for_the_hole's_images_already_included_eV": 2.5}}, {"line": "N 1s", "atom": "N2", "which_is": "N in C2H6N, bonded to 2 C, and to Si of the surface", "atoms_like_it_with_itself": 1, "bond_lengths_ang": {"C": [1.45, 1.46], "surface Si": [1.69]}, "height_over_the_clean_face's_outermost_heavy_atom_ang": 0.1, "binding_energy_eV": {"r²SCAN": 404.14, "HSE06": 404.22, "PBEsol": 404.27}, "shifts": [{"from": "free ZrCp(NMe2)3's N bonded to 2 C and Zr (the mean of 3 such atoms, at 402.79 eV in r²SCAN, which lie from 402.59 to 402.92)", "eV": {"r²SCAN": 1.35, "HSE06": 1.41, "PBEsol": 1.28}, "initial-state_part_in_r²SCAN_eV": 1.31, "final-state_part_in_r²SCAN_eV": 0.04}], "in_r²SCAN": {"bader_charge_without_and_with_the_hole_e": [-1.58, -1.33], "species'_gain_of_bader_electrons_with_the_hole": 0.16, "correction_for_the_hole's_images_already_included_eV": 2.36}}, {"line": "C 1s", "atom": "C3", "which_is": "C in C2H6N, bonded to 3 H and N", "atoms_like_it_with_itself": 2, "bond_lengths_ang": {"H": [1.09, 1.1, 1.1], "N": [1.46]}, "height_over_the_clean_face's_outermost_heavy_atom_ang": 1.1, "binding_energy_eV": {"r²SCAN": 291.1, "HSE06": 291.13, "PBEsol": 291.05}, "shifts": [{"from": "free ZrCp(NMe2)3's C bonded to 3 H and N", "eV": {"r²SCAN": 0.29, "HSE06": 0.33, "PBEsol": 0.25}, "initial-state_part_in_r²SCAN_eV": 0.77, "final-state_part_in_r²SCAN_eV": -0.48}], "in_r²SCAN": {"bader_charge_without_and_with_the_hole_e": [0.37, -0.76], "species'_gain_of_bader_electrons_with_the_hole": 0.1, "range_of_the_like_atoms'_initial-state_shifts_from_this_one_eV": [0.0, 0.22], "correction_for_the_hole's_images_already_included_eV": 2.41}}, {"line": "N 1s", "atom": "N4", "which_is": "N in C9H17N2Zr, bonded to 2 C and Zr", "atoms_like_it_with_itself": 1, "bond_lengths_ang": {"C": [1.44, 1.45], "Zr": [2.05]}, "height_over_the_clean_face's_outermost_heavy_atom_ang": 1.8, "binding_energy_eV": {"r²SCAN": 402.9, "HSE06": 402.91, "PBEsol": 403.08}, "shifts": [{"from": "free ZrCp(NMe2)3's N bonded to 2 C and Zr (the mean of 3 such atoms, at 402.79 eV in r²SCAN, which lie from 402.59 to 402.92)", "eV": {"r²SCAN": 0.11, "HSE06": 0.1, "PBEsol": 0.09}, "initial-state_part_in_r²SCAN_eV": 0.65, "final-state_part_in_r²SCAN_eV": -0.54}], "in_r²SCAN": {"bader_charge_without_and_with_the_hole_e": [-1.28, -1.21], "species'_gain_of_bader_electrons_with_the_hole": 0.1, "correction_for_the_hole's_images_already_included_eV": 2.5}}, {"line": "N 1s", "atom": "N5", "which_is": "N in C9H17N2Zr, bonded to 2 C and Zr", "atoms_like_it_with_itself": 1, "bond_lengths_ang": {"C": [1.44, 1.46], "Zr": [2.05]}, "height_over_the_clean_face's_outermost_heavy_atom_ang": 2.6, "binding_energy_eV": {"r²SCAN": 403.23, "HSE06": 403.23, "PBEsol": 403.4}, "shifts": [{"from": "free ZrCp(NMe2)3's N bonded to 2 C and Zr (the mean of 3 such atoms, at 402.79 eV in r²SCAN, which lie from 402.59 to 402.92)", "eV": {"r²SCAN": 0.43, "HSE06": 0.42, "PBEsol": 0.41}, "initial-state_part_in_r²SCAN_eV": 1.0, "final-state_part_in_r²SCAN_eV": -0.57}], "in_r²SCAN": {"bader_charge_without_and_with_the_hole_e": [-1.28, -1.21], "species'_gain_of_bader_electrons_with_the_hole": 0.11, "correction_for_the_hole's_images_already_included_eV": 2.54}}, {"line": "C 1s", "atom": "C6", "which_is": "C in C9H17N2Zr, bonded to H, 2 C and Zr", "atoms_like_it_with_itself": 5, "bond_lengths_ang": {"H": [1.08], "C": [1.41, 1.42], "Zr": [2.58]}, "height_over_the_clean_face's_outermost_heavy_atom_ang": 2.2, "binding_energy_eV": {"r²SCAN": 289.85, "HSE06": 289.96, "PBEsol": 289.89}, "shifts": [{"from": "free ZrCp(NMe2)3's C bonded to H, 2 C and Zr", "eV": {"r²SCAN": 0.01, "HSE06": 0.01, "PBEsol": 0.0}, "initial-state_part_in_r²SCAN_eV": 0.62, "final-state_part_in_r²SCAN_eV": -0.61}], "in_r²SCAN": {"bader_charge_without_and_with_the_hole_e": [-0.23, -1.27], "species'_gain_of_bader_electrons_with_the_hole": 0.1, "range_of_the_like_atoms'_initial-state_shifts_from_this_one_eV": [-0.18, 0.02], "correction_for_the_hole's_images_already_included_eV": 2.5}}, {"line": "C 1s", "atom": "C7", "which_is": "C in C9H17N2Zr, bonded to 3 H and N", "atoms_like_it_with_itself": 4, "bond_lengths_ang": {"H": [1.1, 1.1, 1.1], "N": [1.45]}, "height_over_the_clean_face's_outermost_heavy_atom_ang": 0.9, "binding_energy_eV": {"r²SCAN": 290.79, "HSE06": 290.8, "PBEsol": 290.76}, "shifts": [{"from": "free ZrCp(NMe2)3's C bonded to 3 H and N", "eV": {"r²SCAN": -0.02, "HSE06": -0.01, "PBEsol": -0.04}, "initial-state_part_in_r²SCAN_eV": 0.69, "final-state_part_in_r²SCAN_eV": -0.71}], "in_r²SCAN": {"bader_charge_without_and_with_the_hole_e": [0.37, -0.78], "species'_gain_of_bader_electrons_with_the_hole": 0.07, "range_of_the_like_atoms'_initial-state_shifts_from_this_one_eV": [-0.09, 0.13], "correction_for_the_hole's_images_already_included_eV": 2.44}}, {"line": "Si 2p3/2", "atom": "Si8", "which_is": "surface Si bonded to 3 O, and to N of the species", "atoms_like_it_with_itself": 1, "bond_lengths_ang": {"O": [1.62, 1.63, 1.65], "species N": [1.69]}, "height_over_the_clean_face's_outermost_heavy_atom_ang": -1.4, "binding_energy_eV": {"r²SCAN": 108.13, "HSE06": 108.18, "PBEsol": 107.91}, "shifts": [{"from": "the substrate's own line", "eV": {"r²SCAN": -0.68, "HSE06": -0.67, "PBEsol": -0.66}, "initial-state_part_in_r²SCAN_eV": -0.51, "final-state_part_in_r²SCAN_eV": -0.17}], "in_r²SCAN": {"bader_charge_without_and_with_the_hole_e": [3.2, 3.39], "correction_for_the_hole's_images_already_included_eV": 2.3}}, {"line": "O 1s", "atom": "O9", "which_is": "surface O bonded to Si, and to Zr of the species", "atoms_like_it_with_itself": 1, "bond_lengths_ang": {"Si": [1.6], "species Zr": [2.04]}, "height_over_the_clean_face's_outermost_heavy_atom_ang": -0.6, "binding_energy_eV": {"r²SCAN": 536.12, "HSE06": 536.09, "PBEsol": 536.17}, "shifts": [{"from": "the substrate's own line", "eV": {"r²SCAN": -2.05, "HSE06": -2.07, "PBEsol": -2.0}, "initial-state_part_in_r²SCAN_eV": -1.2, "final-state_part_in_r²SCAN_eV": -0.85}], "in_r²SCAN": {"bader_charge_without_and_with_the_hole_e": [-1.49, -0.85], "correction_for_the_hole's_images_already_included_eV": 2.36}}], "agreement_of_the_functionals": {"shifts_whose_sign_they_agree_on": 6, "shifts_whose_sign_they_disagree_on": 0, "other_shifts_within_0.1_eV_of_zero_in_one_or_more": 3, "their_mean_span": "0.04 eV, or 7% of the shifts' mean size"}, "clean_face's_top_atoms'_binding_energies_in_r²SCAN_eV": ["O bonded to H and Si, 0.3 Å deep: 538.64", "Si bonded to 4 O, 1.1 Å deep: 109.34", "O bonded to 2 Si, 1.6 Å deep: 537.91"], "structure": {"about": "In Å, with z along the outward normal. The atoms with lines are numbered, and the rest of the species and the slab's nearest atoms follow.", "cell_ang": [[12.048, 0.0, 0.0], [-0.184, 12.041, 0.0], [0.0, 0.0, 25.0]], "atoms": ["Zr1 0.00 0.00 0.00", "N2 3.43 2.51 -1.26", "C3 3.08 3.49 -0.25", "N4 -1.76 -0.93 0.50", "N5 -0.10 1.60 1.28", "C6 2.43 -0.17 0.85", "C7 -2.28 -1.95 -0.39", "Si8 2.65 2.44 -2.75", "O9 -0.40 0.47 -1.94", "C 1.17 -2.08 0.79", "C 1.65 -1.05 1.63", "C 2.43 -0.64 -0.48", "C 1.64 -1.81 -0.52", "H 0.54 -2.90 1.07", "H 1.45 -0.96 2.69", "H 2.93 0.72 1.19", "H 2.91 -0.17 -1.32", "H 1.43 -2.40 -1.40", "C -1.33 2.34 1.01", "C 0.62 2.20 2.37", "H -1.97 2.39 1.91", "H -1.13 3.37 0.68", "H -1.93 1.86 0.23", "H -0.01 2.24 3.28", "H 0.91 3.23 2.15", "H 1.51 1.63 2.61", "C -2.38 -1.00 1.80", "H -2.07 -2.97 -0.04", "H -3.37 -1.85 -0.51", "H -1.85 -1.83 -1.39", "H -3.47 -0.86 1.72", "H -2.22 -1.97 2.29", "H -1.99 -0.22 2.45", "C 4.79 2.02 -1.11", "H 3.70 4.39 -0.32", "H 3.22 3.06 0.75", "H 2.04 3.78 -0.34", "H 5.53 2.82 -1.21", "H 4.93 1.55 -0.13", "H 5.02 1.26 -1.86", "Si -1.52 1.31 -2.70", "O 1.12 2.92 -2.55", "O 3.24 3.49 -3.85", "O 2.88 0.93 -3.37", "H -0.89 8.53 -2.06", "O -0.43 7.80 -1.63", "O 2.14 7.43 -2.21", "O 4.46 6.59 -1.49", "O -2.98 0.67 -2.28", "O -1.39 2.91 -2.23", "O -5.14 -1.06 -2.37", "O -1.48 1.16 -4.36", "O 0.32 5.38 -2.08", "O 4.76 -1.02 -3.74", "Si 3.90 0.18 -4.40", "Si 0.61 6.94 -2.54", "Si 2.94 3.94 -5.36", "H 5.33 6.80 -1.15", "O -4.80 1.06 -3.98", "O 4.88 1.32 -4.97", "Si -0.16 3.92 -2.68", "O -3.22 -1.14 -4.21", "O 4.56 -2.85 -1.95", "Si -4.04 -0.14 -3.21"]}, "run_times": ["the ground state of a slab in VASP, in PBEsol and then r²SCAN and then HSE06, with its answer to a field (133 atoms): 1,186 s on 16 vCPUs (AMD EPYC).", "a core hole of a slab in VASP, in PBEsol and then r²SCAN and then HSE06, 9 runs (133 atoms): 588 to 1,044 s each on 16 vCPUs (AMD EPYC, Intel Xeon)."]}